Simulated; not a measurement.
{"formula": "CrP4", "space_group": "C2/m", "property": "relaxed structure and formation energy", "method": {"name": "r²SCAN", "program": "dft", "known_error": "On magnetic metals in our tests, it missed measured formation enthalpies by 0.08 eV per atom and volumes by 2% on average. Its competing phases and elements may have used any of our builds. Put on one zero, their energies agreed within 0.13 meV per atom in nine of ten, but about one magnetic run in fifty ended in another state."}, "notes": ["A learned potential took the relaxation's first steps, and DFT finished it. No distortion of lower symmetry was looked for, except any that an order of spins or orbitals brings, so the crystal may be unstable against one.", "The hull is built from a list of measured and predicted phases of these elements, in the same method. Most of those were relaxed by a learned potential and then loosely by DFT, which in a few left the potential's cell as it was.", "In our tests the cohesive energies of 22 transition metals missed by 0.4 eV per atom on average, and a compound carries its elements' errors in proportion.", "The states at the Fermi level are averaged over about 0.1 eV.", "A label such as P1 counts that element's sites, in the structure's order.", "The formation energy is relative to antiferromagnetic bcc Cr and black P (measured enthalpies usually start from red P or else from white P, which lies higher).", "r²SCAN puts the magnetic metals Cr, Fe and Co too low in energy beside many of their compounds, so one that has been made can seem unstable, most of all where that element is among its competing phases. In our tests, the formation energies of CoSb, Co₂P, Zr₂Co, HfCo₂, FeGe, FeSi and Cr₃Si lay about 0.1 to 0.2 eV per atom above measured ones, but those of Pt's alloys with Cr or Fe (CrPt₃, FePt, FePt₃ and Fe₃Pt) lay about as far below.", "r²SCAN can give a metal moments that are too large, or that the real one lacks, and can choose the wrong order."], "caution": "Some of these results are doubtful; see the notes after them.", "structure": {"cell": {"a": 9.699, "b": 3.61, "c": 4.85, "beta": 107.51}, "sites": [["Cr", "2a", 0, 0, 0], ["P", "4i", 0.2287, 0, 0.3439], ["P", "4i", 0.4379, 0, 0.2635]], "relaxed_in": "r²SCAN", "before_relaxation": {"source": "a calculated one from the Alexandria database", "space_group": "P-1", "cell": {"a": 5.165, "b": 5.949, "c": 5.974, "alpha": 107.97, "beta": 115.56, "gamma": 93.81}, "sites": [["Cr", "2i", 0.2112, 0.2205, 0.2125], ["P", "2i", 0.06, 0.1951, 0.5146], ["P", "2i", 0.2462, 0.8279, 0.1231], ["P", "2i", 0.3001, 0.6532, 0.4214], ["P", "2i", 0.401, 0.3047, 0.9526]]}}, "values": {"formation_energy_eV_per_atom": -0.309, "energy_above_hull_meV_per_atom": 10, "cohesive_energy_eV_per_atom": 3.71, "band_gap_eV": 0.0, "states_at_fermi_level_per_eV_per_atom": 0.24, "unenhanced_sommerfeld_coefficient_mJ_per_K2_per_mol_of_atoms": 0.57, "density_g_per_cm3": 3.61, "volume_Å3_per_atom": 16.19, "magnetic_order": "antiferromagnetic", "kind_of_order_is_decided_in_this_method": false, "net_moment_μB_per_formula_unit": 0.0, "dimensions_of_bonding": 3, "is_polar": false, "nearest_neighbours_Å": {"P–P": 2.18, "Cr–P": 2.34}, "neighbours": {"Cr": "6 P (2 at 2.34 and 4 at 2.39 Å) [CrP₆ octahedron, angles 82 to 98°]", "P1": "3 P (1 at 2.18 and 2 at 2.31 Å) and 1 Cr at 2.34 Å", "P2": "2 P at 2.18 and 2.25 Å and 2 Cr at 2.39 Å"}, "shortest_distances_of_other_pairs_Å": {"Cr–Cr": 3.61}, "lowest_mixture_of_other_formulas": [{"formula": "CrP2", "space_group": "Pnnm", "share_of_atoms": 0.6, "formation_energy_eV_per_atom": -0.419, "structure_is_by_analogy": true}, {"formula": "P", "space_group": "P2/c", "share_of_atoms": 0.4, "formation_energy_eV_per_atom": -0.02, "lies_below_the_elements_reference": true}], "energy_above_that_mixture_meV_per_atom": -50}, "notes_on_the_results": {"notes": ["The crystal's relaxation began in space group P-1 with 10 atoms in the primitive cell, and ended within 0.03 Å of the higher symmetry of space group C2/m.", "Through its 6 P, Cr shares edges with 2 Cr.", "The crystal lies 10 meV per atom above another structure of this formula, one built by analogy with a form of MnP₄, in space group C2/c. That structure has a formation energy of −0.319 eV per atom and 15.7 Å³ per atom, and is listed with 30 atoms in its primitive cell. On its own mesh of k-points, that structure's gap is zero in r²SCAN (a full calculation may find another magnetic order, and a gap that differs by about 1 eV).", "The magnetic order is undecided, since the lowest states are too close to rank with confidence.", "Against the structure on which the magnetic orders were first compared, the lowest one's relaxation strains the crystal by up to 3.1% and shifts atoms by up to 0.06 Å.", "Its electrons could fill whole bands, but these overlap the next by at least 0.98 eV."]}, "run_times": {"relaxation_and_ground_state": ["The learned potential PET-OMat, first guess at the structure, which DFT may not use (10 atoms): 28 s on 4 vCPUs (AMD EPYC).", "r²SCAN single point (10 atoms, 64 k-points, spin-polarised): 14 s on 4 vCPUs (AMD EPYC).", "r²SCAN single point, 46 runs: from 7 s (10 atoms, 336 k-points, light settings) to 43 s (20 atoms, 320 k-points, spin-polarised) on 16 vCPUs (AMD EPYC), summing to 12 min.", "r²SCAN relaxation, 11 runs (spin-polarised): from 24 s (10 atoms, 216 k-points, 8 steps) to 52 s (20 atoms, 140 k-points, 9 steps) on 16 vCPUs (AMD EPYC), summing to 6.8 min.", "r²SCAN single point with band energies (10 atoms, 560 k-points, bands at 754 k-points, spin-polarised): 36 s on 16 vCPUs (AMD EPYC).", "Together these used 5.2 vCPU-hours."]}}